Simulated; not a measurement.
{"formula": "Ni5IrSe12", "space_group": "C2/m", "property": "Bader charges", "method": {"name": "r²SCAN+rVV10, with Bader's analysis of the density", "program": "our DFT code", "known_error": "In our tests on over 100 crystals, our DFT code's and VASP's mean charges of an element differed by 0.01 e in the median, and by about 0.3 e at most, in perchlorates, where our DFT code's match a calculation with all the electrons."}, "notes": ["A Bader charge is not an oxidation state: in a salt it's usually smaller, and in an alloy it also counts how the atoms share the space.", "Our own script averages the atoms' charges, and gives any maximum of the density on a bond between two like atoms of a non-metal or metalloid to those atoms.", "Electrons between the atoms, as in an electride, count as an atom's unless the density has a maximum there.", "The values leave out spin–orbit coupling."], "structure": {"cell": {"a": 6.164, "b": 10.67, "c": 10.66, "beta": 101.12}, "sites": [["Ni", "2a", 0, 0, 0], ["Ni", "4g", 0, 0.3331, 0], ["Ni", "4h", 0, 0.1667, 0.5], ["Ir", "2d", 0, 0.5, 0.5], ["Se", "4i", 0.1145, 0, 0.3811], ["Se", "4i", 0.2957, 0, 0.8847], ["Se", "8j", 0.206, 0.1662, 0.1164], ["Se", "8j", 0.1334, 0.327, 0.3811]], "relaxed_in": "r²SCAN+rVV10", "starting_structure": "a calculated one from the Alexandria database"}, "values": {"mean_charges_e": {"Ni": 0.49, "Ir": 0.25, "Se": -0.23}, "mean_basin_volumes_Å3": {"Ni": 10.3, "Ir": 17.2, "Se": 22.9}}, "ground_state": {"method": "r²SCAN+rVV10", "program": "our DFT code", "energy_above_hull_meV_per_atom": 18, "magnetic_order": "none"}, "run_times": {"this_property": ["Our DFT code, r²SCAN+rVV10 single point with Bader charges (18 atoms, 288 k-points): 37 s on 16 vCPUs (AMD EPYC)."]}}